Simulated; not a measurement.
{"formula": "Ca2RhO4", "space_group": "Cmmm", "property": "band gap", "method": {"name": "HSE06, without phonons or spin–orbit coupling", "program": "dft", "known_error": "In our one test on a magnet of a 4d or 5d metal HSE06's gap was about 2 eV wider than the measured one, and in 44 magnetic insulators of 3d metals it missed by 0.7 eV on average."}, "notes": ["Whether the gap is direct is judged in the zone of the magnetic cell, which is twice as large as the crystal's primitive cell and folds its bands.", "An atomic sphere holds only a third to three quarters of a 4d or 5d ion's spin.", "The remaining notes are on the crystal's structure and ground state.", "Without a U, r²SCAN can turn an insulating oxide or halide with moments into a metal.", "r²SCAN can give a metal moments that are too large, or that the real one lacks, and can choose the wrong order."], "caution": "Some of these results are doubtful; see the notes after them.", "values": {"band_gap_eV": 1.55, "gap_type": "indirect", "least_direct_gap_eV": 1.59, "sizes_of_the_largest_moments_within_atomic_spheres_μB": {"Rh": 0.6}}, "structure": {"cell": {"a": 6.779, "b": 9.112, "c": 3.199}, "sites": [["Ca", "4e", 0.25, 0.25, 0], ["Rh", "2c", 0.5, 0, 0.5], ["O", "4g", 0.3151, 0, 0], ["O", "4j", 0, 0.2772, 0.5]], "relaxed_in": "r²SCAN", "starting_structure": "a calculated one from the Open Quantum Materials Database"}, "ground_state": {"method": "r²SCAN", "program": "dft", "energy_above_hull_meV_per_atom": 25, "band_gap_eV": 0.0, "magnetic_order": "antiferromagnetic", "kind_of_order_is_decided_in_this_method": false}, "notes_on_the_results": {"notes": ["HSE06's state is the lower of two that were found with the d or f orbitals filled differently, by 26 meV per atom.", "HSE06 can hold up moments and open a false gap in a compound of a 4d or 5d metal that is really a metal, as many ruthenates and molybdates are.", "The structure was relaxed as a metal's, since r²SCAN leaves it no gap.", "The remaining notes are on the crystal's structure and ground state.", "The magnetic order is undecided, since the lowest states are too close to rank with confidence.", "The ground state leaves out spin–orbit coupling, which is strong on Rh, and can change or remove the moments, and with them the order and any gap."]}, "run_times": {"this_property": ["HSE06 single point with band energies, 4 runs (14 atoms, 84 k-points, spin-polarised): from 7.5 min (bands at 8 k-points) to 14 min (bands at 16 k-points) on 16 vCPUs (AMD EPYC), summing to 47 min.", "PBEsol+U single point, 2 runs (14 atoms, 18 k-points, spin-polarised): 11 to 81 s each on 4 vCPUs (AMD EPYC).", "PBEsol+U search for the lowest filling of the orbitals (14 atoms, 18 k-points, spin-polarised, light settings): 2.8 min on 4 vCPUs (AMD EPYC).", "PBEsol+U single point, 2 runs (14 atoms, 18 k-points, spin-polarised): 9 to 12 s each on 4 vCPUs (AMD EPYC).", "Together these used 13 vCPU-hours."]}}